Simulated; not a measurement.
{"formula": "FeOF", "space_group": "Pmc2_1", "property": "Bader charges", "method": {"name": "r²SCAN+U (U = 2.5 eV on Fe), with Bader's analysis of the density", "program": "our DFT code", "known_error": "In our tests on over 100 crystals, our DFT code's and VASP's mean charges of an element differed by 0.01 e in the median, and by about 0.3 e at most, in perchlorates, where our DFT code's match a calculation with all the electrons."}, "notes": ["A Bader charge is not an oxidation state: in a salt it's usually smaller, and in an alloy it also counts how the atoms share the space.", "Our own script averages the atoms' charges, and gives any maximum of the density on a bond between two like atoms of a non-metal or metalloid to those atoms.", "The remaining notes are on the crystal's structure and ground state.", "In our tests on oxides, the gap in r²SCAN with a U missed measured ones by 0.5 eV on average, and was about as often too wide as too narrow.", "r²SCAN+U can choose the wrong magnetic order, or give one to a crystal that really has none."], "values": {"mean_charges_e": {"Fe": 1.99, "O": -1.2, "F": -0.79}, "mean_basin_volumes_Å3": {"Fe": 7.7, "O": 12.9, "F": 12.4}}, "structure": {"cell": {"a": 3.041, "b": 6.584, "c": 6.584}, "sites": [["Fe", "2a", 0, 0.2271, 0], ["Fe", "2b", 0.5, 0.2363, 0.4586], ["O", "2a", 0, 0.2605, 0.2834], ["O", "2b", 0.5, 0.0492, 0.9812], ["F", "2a", 0, 0.2625, 0.6806], ["F", "2b", 0.5, 0.4458, 0.9796]], "relaxed_in": "r²SCAN+U (U = 2.5 eV on Fe)", "starting_structure": "a calculated one from the Materials Project"}, "ground_state": {"method": "r²SCAN+U", "program": "our DFT code", "energy_above_hull_meV_per_atom": 4, "magnetic_order": "ferrimagnetic"}, "notes_on_the_results": {"notes": ["The remaining notes are on the crystal's structure and ground state.", "Its opposed Fe moments are equal, as in an antiferromagnet, and it counts as ferrimagnetic only because no symmetry relates their sites."]}, "run_times": {"this_property": ["Our DFT code, r²SCAN+U single point with Bader charges (12 atoms, 300 k-points, spin-polarised): 1.8 min on 4 vCPUs (AMD EPYC)."]}}